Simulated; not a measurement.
{"material": "amorphous As₂₂Se₇₈", "nominal_atomic_percent": {"As": 22.0, "Se": 78.0}, "how_its_cells_were_made": "A learned potential (a NEP) cooled 6 melts of about 100 atoms (starting temperature 1200 K) at 0.7 K/ps, under 0.3 GPa, and another, PET-MAD, annealed them. VASP, in r²SCAN+rVV10 without spin, then relaxed each glass's atoms and volume at 0 K. The melts were cooled under a load, which was chosen to bring six trial glasses near their measured densities. So fast a quench leaves more disorder than a real glass has, and the composition may really crystallise or unmix.", "cell": "Number 6 of 6. One cell's values scatter about the glass's.", "atoms_in_the_cell": {"As": 22, "Se": 78}, "structure": {"method": "A learned potential's quench, last relaxed in r²SCAN+rVV10 by our DFT code.", "cubic_cell_side_angstrom": 14.496, "positions_angstrom": {"As": [[6.12, 10.55, 5.78], [6.9, 5.17, 1.34], [12.21, 6.97, 2.58], [2.22, 10.3, 13.14], [14.05, 9.56, 8.8], [5.24, 4.2, 5.6], [10.99, 12.74, 0.04], [14.39, 1.19, 5.07], [9.68, 10.29, 11.63], [5.16, 2.56, 0.18], [0.54, 6.44, 5.72], [2.4, 0.68, 12.92], [6.74, 10.49, 9.28], [4.76, 13.95, 1.72], [12.45, 3.79, 6.75], [2.98, 1.87, 3.9], [10.18, 13.98, 10.78], [8.75, 3.34, 6.75], [11.73, 13.57, 6.04], [3.46, 10.43, 1.93], [9.06, 7.13, 9.61], [0.09, 1.28, 10.41]], "Se": [[11.3, 11.22, 6.28], [10.24, 9.25, 9.53], [9.6, 11.02, 4.69], [0.81, 1.63, 2.88], [6.73, 7.49, 0.77], [2.57, 12.03, 3.58], [1.37, 12.17, 7.44], [2.66, 5.17, 12.57], [9.62, 7.07, 13.01], [2.22, 2.29, 9.81], [7.83, 4.47, 13.65], [6.37, 5.5, 12.09], [12.29, 9.36, 2.74], [9.96, 1.95, 8.3], [14.41, 12.5, 13.13], [6.59, 1.63, 9.97], [10.58, 3.79, 5.25], [13.15, 7.94, 5.98], [9.5, 0.91, 1.67], [11.01, 8.99, 13.18], [13.75, 13.39, 4.74], [6.36, 12.6, 0.55], [6.22, 8.41, 2.87], [2.13, 0.95, 5.98], [13.4, 3.35, 10.29], [4.16, 8.91, 13.67], [6.07, 1.44, 2.13], [1.66, 8.52, 8.03], [11.42, 11.9, 11.21], [4.76, 0.59, 13.31], [10.51, 5.95, 11.13], [9.79, 7.32, 2.73], [8.73, 5.23, 2.9], [3.45, 0.31, 9.45], [13.81, 8.64, 11.01], [13.07, 11.49, 0.3], [2.83, 2.91, 0.79], [6.0, 10.05, 12.81], [11.97, 0.42, 12.16], [8.34, 13.86, 12.35], [11.97, 2.76, 12.18], [8.7, 2.56, 10.22], [14.3, 0.4, 8.18], [6.39, 8.73, 10.87], [1.38, 9.76, 0.91], [10.3, 2.7, 0.37], [7.9, 12.12, 5.95], [6.62, 8.91, 7.45], [11.38, 14.04, 2.0], [4.44, 11.17, 9.04], [12.99, 6.7, 0.31], [12.18, 5.94, 7.96], [2.0, 10.06, 6.31], [3.89, 8.37, 3.14], [1.88, 5.77, 9.42], [4.99, 12.32, 7.1], [13.85, 4.49, 4.86], [8.03, 12.19, 2.23], [0.84, 11.44, 9.57], [4.56, 4.01, 11.8], [7.83, 1.78, 5.13], [13.67, 4.46, 0.77], [3.15, 4.28, 4.44], [12.51, 13.37, 8.34], [2.95, 5.21, 0.4], [1.63, 13.47, 0.01], [2.78, 13.44, 11.28], [1.48, 8.36, 11.9], [9.46, 10.94, 0.87], [4.69, 13.0, 3.96], [0.83, 4.82, 7.54], [4.04, 6.29, 8.59], [6.89, 13.8, 10.53], [11.88, 3.64, 1.95], [4.91, 4.2, 8.03], [9.95, 6.51, 7.45], [14.13, 9.41, 4.34], [5.63, 1.84, 5.98]]}}, "density": {"method": "The volume that VASP's r²SCAN+rVV10 gave after the learned potential's quench.", "known_error": "It was about 4% under the measured density in 32 chalcogenide glasses and films.", "g_per_cm3": 4.26}, "thermal_conductivity": {"method": "Calculated by the harmonic theory of Allen and Feldman, in r²SCAN+rVV10 without spin, by our plane-wave PAW DFT code. That relaxed the cell's atoms again at its volume, to 0.003 eV/Å, and found its force constants by perturbation theory, at 300 eV and Γ. They were interpolated to 4×4×4 wavevectors, with the long-ranged forces of the Born charges. A mode's diffusivity sums its couplings to the others by the heat flux, and we gave that sum's delta function a Gaussian's standard deviation of 0.36 meV, which is four spacings of the lower half of the modes. The modes have Bose–Einstein statistics, and the structure is frozen at every temperature. Anharmonicity, the long free paths of sound waves, any electrons' heat and a film's interfaces are left out.", "known_error": "It usually reads low, and it failed its check on changes. For about 35 chalcogenide glasses and films at room temperature, it gave a median of about 0.75 of the measured value, and 0.6 to 1.15 for eight in ten. Most bulk selenides read about 0.7, as did Ge₂Sb₂Te₅, the best-measured film, while one laboratory's films and two Te-rich glasses mostly read high. It followed the changes among bulk Ge–Ga–Se glasses, but among like tellurides it did worse than assuming none. Other temperatures are unchecked, and many such glasses soften or crystallise below 600 K.", "at_300_k_w_per_m_k": 0.129, "along_x_y_and_z_at_300_k_w_per_m_k": [0.141, 0.118, 0.129], "by_temperature_w_per_m_k": {"100 K": 0.117, "150 K": 0.124, "200 K": 0.127, "250 K": 0.128, "300 K": 0.129, "400 K": 0.13, "500 K": 0.13, "600 K": 0.131}}, "dielectric_response": {"method": "Perturbation theory in r²SCAN+rVV10 by our DFT code, on one shifted k-point, with the ions' part from the harmonic modes at Γ. One soft mode can dominate that part in a cell.", "known_error": "These weren't checked against measurements, and defect levels in a quenched cell's gap can inflate them. In 99 chalcogenide cells the electronic constant was a median 6% above that of a method in VASP, and the static one 9%.", "electronic_dielectric_constant": 7.43, "static_dielectric_constant": 9.4, "mean_born_charges_e": {"As": 1.63, "Se": -0.46}}, "run_times": ["r²SCAN+rVV10 relaxation, perturbation theory with a field and Allen–Feldman sums in our DFT code (100 atoms): 1,210 s on 16 vCPUs (AMD EPYC)."]}